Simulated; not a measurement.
{"material": "amorphous SiO₂/largely crystalline HfO₂ with an oxide layer of 50% Ba and 50% V", "family": "dipole layers between amorphous silica and largely crystalline hafnia", "design": {"dopant": "Ba", "codopant": "V", "share": 50}, "added_cations_1e14_per_cm2": {"Ba": 3.63, "V": 3.63}, "method": "Learned potentials made this structure. NEP89 quenched the two films, and PET-MAD relaxed them, and then, with every mass set to 25 u, melted the middle of the stack at 5000 K, held it at 3200 K for 4.5 ps, cooled it to 1400 K in 9 ps and then to 100 K, and relaxed it. r²SCAN at 500 eV (PAW, Γ point, dipole correction) then relaxed it for up to 12 steps, towards 0.12 eV/Å. Atoms tagged 0 stayed where the potentials put them, and those tagged 2 moved as one body. The undoped stacks' and crystalline oxides' values were calculated beforehand in the DFT code, with the same PAW files. A threshold shift is the vacuum step of a blank, which is the same stack with a layer of HfO₂, less this stack's.", "check_against_measurements": "This method missed its check: for six elements, differences between mean shifts were 0.32 V off, where 0.25 was allowed and predicting no change gives 0.44. That supports a large change's direction, and not its size. The other quantities are unchecked. No measured shift was compared for Ba. No measured shift was compared for V.", "limits": "There is no silicon channel, gate metal or fixed charge, and the layer was put at the interface by hand. The potentials have no explicit long-range electrostatics. PET-MAD's energies favour large dipoles more than r²SCAN's do, so it probably exaggerates differences between layers. The slab's free faces can set its gap. The melt's height is fixed by an assumed volume for each oxide, which the added thickness mostly repeats.", "note": "This is one small glass. Its step scatters from glass to glass by 0.6 to 1.2 V, depending on the layer, so only the mean of many is a prediction. A state's shares are as the DFT code divides it among the atoms, and another division would give other shares.", "zero_of_the_shifts": "The blank only adds HfO₂ to HfO₂, which should shift nothing, yet its vacuum step lies 0.26 ± 0.05 V from that of the stack with no layer, for an unknown cause. So the zero of these shifts is unsure by about that much, and those from the blank were mostly more negative than the measured ones.", "threshold_shift_of_all_cells_V": {"mean": -0.621, "standard_error": 0.083, "cells": 127, "mean_from_the_stack_with_no_layer": -0.362}, "r2SCAN": {"vacuum_step_hafnia_less_silica_eV": -1.6, "slab_gap_eV": 1.592, "highest_filled_state_shares": {"O": 0.92, "Si": 0.03, "Hf": 0.01, "V": 0.02, "Ba": 0.02}, "lowest_empty_state_shares": {"O": 0.23, "Si": 0.0, "Hf": 0.03, "V": 0.73, "Ba": 0.0}, "threshold_shift_V": -0.09, "largest_force_left_eV_per_angstrom": 0.11, "dopants": {"Ba": {"effective_coordination_number": 5.03, "oxygen_bond_angstrom": 2.699, "share_of_its_oxygens_on_Si": 0.41, "share_of_its_oxygens_on_Hf": 0.35}, "V": {"effective_coordination_number": 4.15, "oxygen_bond_angstrom": 1.737, "share_of_its_oxygens_on_Si": 0.17, "share_of_its_oxygens_on_Hf": 0.61}}, "Si_O_Si_bridges": 44, "oxygens_on_one_Si": 8, "O_O_bonds": 0}, "structure_from_the_learned_potentials": {"cell_angstrom": [10.5, 10.5, 30.0], "elements": "O O O O O O O O O Si O O Si Si O Si Si Si O O O O O O O Si O O O O O Si O O O O O O O O O O Si Si Si O Si O O O Si O O O Si Si O O Si Si Si O Si O Si Si O O Si O Si Si O Hf O O O O O O O Hf Hf O O O Hf Hf O Hf O O O Hf Hf O Hf O O O Hf O O O O O O Hf O O O O Hf O O Hf O Hf Hf O O O O Hf O Hf O O O O O Hf O Hf Hf O Hf Hf O Hf O Hf O O O V Ba O O Ba Ba O O O O O Ba V O O O V O V O O", "tags": "1001000100101011101011011101100011011110001100100000001011101111101100002221211212211121211222111111121212112122211111221221121112222212212221221111111111111111111111", "positions_angstrom": [[2.408, 2.517, 10.311], [7.977, 2.748, 6.994], [0.426, 9.484, 7.576], [2.443, 9.355, 12.441], [2.584, 2.646, 5.867], [4.185, 0.449, 6.328], [9.515, 9.741, 5.39], [1.574, 5.702, 9.998], [2.039, 4.202, 7.893], [7.746, 1.691, 8.19], [10.402, 9.688, 12.255], [6.371, 1.012, 7.733], [2.507, 1.088, 9.572], [0.568, 9.525, 5.95], [3.861, 2.533, 12.589], [5.399, 5.306, 9.846], [1.602, 5.734, 11.625], [9.56, 9.828, 8.364], [6.266, 10.363, 10.492], [1.297, 8.131, 5.453], [8.571, 6.103, 10.277], [4.005, 0.579, 9.785], [8.597, 4.931, 5.753], [8.006, 8.331, 11.736], [7.506, 2.115, 9.735], [2.396, 2.674, 11.934], [0.085, 3.268, 6.365], [7.597, 6.02, 12.805], [6.095, 6.618, 10.585], [8.351, 9.051, 7.609], [9.152, 0.88, 8.194], [5.559, 10.349, 6.986], [5.039, 4.276, 11.058], [0.3, 2.161, 17.375], [2.138, 6.81, 7.628], [1.47, 0.063, 10.285], [9.511, 9.341, 9.875], [6.394, 2.198, 12.067], [2.87, 6.721, 11.986], [9.245, 4.48, 8.336], [2.243, 1.184, 8.019], [7.773, 6.522, 7.704], [1.129, 1.998, 15.842], [3.59, 8.207, 12.13], [9.147, 3.828, 6.828], [1.614, 5.299, 5.57], [5.255, 3.339, 12.376], [8.038, 7.598, 5.367], [1.598, 0.23, 5.617], [6.657, 4.666, 8.963], [1.607, 3.85, 6.374], [4.051, 5.562, 8.886], [10.165, 6.702, 6.733], [6.602, 9.758, 5.846], [7.058, 1.189, 10.99], [1.216, 6.734, 6.293], [4.488, 8.089, 13.421], [3.47, 4.584, 15.402], [4.936, 9.766, 9.778], [2.69, 1.112, 6.45], [7.559, 6.747, 11.404], [0.383, 6.158, 12.542], [9.035, 9.55, 11.398], [4.25, 8.621, 10.682], [1.322, 10.375, 11.905], [8.066, 5.465, 8.884], [1.834, 4.167, 12.175], [8.351, 0.505, 11.693], [8.619, 6.443, 6.331], [5.19, 9.317, 8.218], [2.451, 5.576, 8.641], [8.099, 9.102, 5.997], [5.555, 3.95, 22.816], [4.085, 7.451, 24.203], [2.789, 2.204, 24.578], [4.25, 4.635, 19.252], [5.232, 9.2, 24.629], [6.823, 5.729, 20.856], [0.255, 0.702, 15.19], [8.084, 3.952, 22.626], [7.25, 10.415, 18.742], [6.671, 5.7, 23.106], [1.42, 2.203, 23.103], [1.972, 5.647, 20.888], [2.565, 1.378, 16.254], [4.472, 0.461, 18.903], [1.422, 9.202, 23.101], [3.365, 10.307, 17.319], [10.483, 2.2, 24.63], [8.179, 0.292, 20.492], [9.808, 3.414, 19.583], [2.79, 9.205, 24.576], [2.788, 5.706, 24.577], [4.085, 0.45, 24.206], [0.641, 9.506, 19.24], [7.703, 9.926, 16.029], [5.759, 5.638, 18.629], [1.586, 9.364, 21.02], [10.388, 8.396, 14.751], [0.373, 5.698, 17.213], [5.458, 9.116, 19.221], [2.835, 7.452, 22.618], [9.532, 5.732, 20.953], [5.23, 5.7, 24.628], [8.82, 5.834, 18.717], [8.039, 5.703, 24.582], [2.111, 9.14, 15.936], [3.09, 3.763, 20.543], [0.305, 3.953, 22.816], [4.535, 7.213, 19.414], [0.306, 7.453, 22.815], [10.483, 9.202, 24.629], [9.336, 7.452, 24.208], [8.629, 4.44, 16.113], [9.982, 0.827, 19.716], [8.193, 7.268, 20.508], [5.348, 2.833, 16.188], [0.402, 5.474, 19.427], [4.084, 3.95, 24.206], [8.085, 0.452, 22.624], [9.24, 8.886, 19.823], [8.041, 2.204, 24.583], [8.086, 7.451, 22.624], [3.213, 0.597, 20.537], [1.626, 2.185, 20.928], [6.672, 2.202, 23.108], [6.942, 9.128, 20.992], [7.428, 2.139, 20.876], [8.526, 7.217, 16.402], [2.834, 0.452, 22.62], [5.557, 0.452, 22.816], [9.337, 0.45, 24.207], [0.306, 0.452, 22.812], [1.42, 5.704, 23.102], [2.828, 7.671, 20.38], [5.231, 2.201, 24.633], [6.673, 9.202, 23.106], [8.209, 8.952, 17.529], [5.559, 7.451, 22.815], [9.335, 3.951, 24.21], [8.04, 9.204, 24.581], [8.064, 4.038, 20.434], [2.832, 3.952, 22.622], [10.482, 5.702, 24.631], [6.937, 3.998, 18.823], [9.178, 5.741, 16.995], [6.675, 7.909, 14.5], [1.838, 0.785, 18.871], [4.154, 9.274, 20.826], [7.551, 2.019, 17.035], [2.071, 6.639, 14.793], [6.992, 7.64, 18.755], [0.928, 7.385, 19.408], [0.812, 3.278, 14.999], [2.575, 8.957, 18.618], [5.658, 4.122, 13.739], [9.467, 4.212, 13.413], [0.629, 2.276, 19.066], [5.704, 5.586, 16.594], [4.243, 2.221, 20.902], [1.486, 1.415, 12.49], [5.068, 4.295, 15.481], [10.225, 9.398, 17.359], [0.478, 9.543, 15.708], [4.986, 9.161, 17.208], [1.669, 3.759, 18.983]]}, "structure_after_r2SCAN": {"cell_angstrom": [10.5, 10.5, 30.0], "elements": "O O O O O O O O O Si O O Si Si O Si Si Si O O O O O O O Si O O O O O Si O O O O O O O O O O Si Si Si O Si O O O Si O O O Si Si O O Si Si Si O Si O Si Si O O Si O Si Si O Hf O O O O O O O Hf Hf O O O Hf Hf O Hf O O O Hf Hf O Hf O O O Hf O O O O O O Hf O O O O Hf O O Hf O Hf Hf O O O O Hf O Hf O O O O O Hf O Hf Hf O Hf Hf O Hf O Hf O O O V Ba O O Ba Ba O O O O O Ba V O O O V O V O O", "tags": "1001000100101011101011011101100011011110001100100000001011101111101100002221211212211121211222111111121212112122211111221221121112222212212221221111111111111111111111", "positions_angstrom": [[2.4, 2.536, 10.299], [7.977, 2.748, 6.994], [0.426, 9.484, 7.576], [2.433, 9.414, 12.42], [2.584, 2.646, 5.867], [4.185, 0.449, 6.328], [9.515, 9.741, 5.39], [1.537, 5.685, 9.966], [2.039, 4.202, 7.893], [7.746, 1.691, 8.19], [10.394, 9.703, 12.237], [6.371, 1.012, 7.733], [2.502, 1.103, 9.569], [0.568, 9.525, 5.95], [3.838, 2.521, 12.563], [5.396, 5.306, 9.834], [1.541, 5.735, 11.584], [9.56, 9.828, 8.364], [6.251, 10.342, 10.487], [1.297, 8.131, 5.453], [8.568, 6.093, 10.28], [3.997, 0.585, 9.793], [8.597, 4.931, 5.753], [7.993, 8.326, 11.723], [7.504, 2.11, 9.738], [2.372, 2.695, 11.918], [0.085, 3.268, 6.365], [7.549, 6.007, 12.771], [6.084, 6.628, 10.561], [8.351, 9.051, 7.609], [9.152, 0.88, 8.194], [5.559, 10.349, 6.986], [5.034, 4.267, 11.036], [0.197, 2.126, 17.195], [2.138, 6.81, 7.628], [1.444, 0.09, 10.264], [9.499, 9.334, 9.872], [6.37, 2.174, 12.049], [2.764, 6.762, 11.946], [9.245, 4.48, 8.336], [2.243, 1.184, 8.019], [7.773, 6.522, 7.704], [1.008, 1.98, 15.66], [3.521, 8.22, 12.103], [9.147, 3.828, 6.828], [1.614, 5.299, 5.57], [5.231, 3.317, 12.338], [8.038, 7.598, 5.367], [1.598, 0.23, 5.617], [6.657, 4.666, 8.963], [1.607, 3.85, 6.374], [4.051, 5.562, 8.886], [10.165, 6.702, 6.733], [6.602, 9.758, 5.846], [7.041, 1.167, 10.977], [1.216, 6.734, 6.293], [4.412, 8.049, 13.385], [3.386, 4.524, 15.275], [4.912, 9.76, 9.774], [2.69, 1.112, 6.45], [7.543, 6.752, 11.383], [0.287, 6.119, 12.469], [9.026, 9.543, 11.394], [4.212, 8.614, 10.662], [1.299, 10.41, 11.88], [8.066, 5.465, 8.884], [1.844, 4.196, 12.159], [8.332, 0.495, 11.687], [8.619, 6.443, 6.331], [5.19, 9.317, 8.218], [2.451, 5.576, 8.641], [8.099, 9.102, 5.997], [5.477, 3.905, 22.612], [4.007, 7.406, 23.999], [2.712, 2.159, 24.374], [4.18, 4.602, 19.083], [5.154, 9.156, 24.424], [6.739, 5.693, 20.643], [0.112, 0.699, 15.002], [8.007, 3.907, 22.422], [7.165, 10.379, 18.55], [6.594, 5.656, 22.902], [1.343, 2.159, 22.899], [1.892, 5.606, 20.687], [2.445, 1.357, 16.047], [4.375, 0.42, 18.692], [1.344, 9.158, 22.897], [3.283, 10.274, 17.092], [10.405, 2.156, 24.426], [8.094, 0.256, 20.292], [9.731, 3.377, 19.4], [2.712, 9.16, 24.371], [2.71, 5.662, 24.373], [4.007, 0.406, 24.002], [0.566, 9.47, 19.039], [7.685, 9.906, 15.868], [5.702, 5.597, 18.492], [1.508, 9.316, 20.818], [10.272, 8.345, 14.592], [0.278, 5.635, 17.03], [5.373, 9.082, 19.0], [2.757, 7.408, 22.414], [9.458, 5.711, 20.752], [5.152, 5.655, 24.424], [8.714, 5.768, 18.528], [7.961, 5.658, 24.378], [2.007, 9.124, 15.729], [3.005, 3.724, 20.34], [0.227, 3.908, 22.612], [4.448, 7.182, 19.196], [0.228, 7.408, 22.611], [10.405, 9.157, 24.424], [9.258, 7.407, 24.004], [8.509, 4.4, 15.916], [9.892, 0.783, 19.523], [8.106, 7.237, 20.312], [5.217, 2.773, 16.122], [0.318, 5.44, 19.225], [4.006, 3.905, 24.002], [8.007, 0.407, 22.42], [9.16, 8.84, 19.604], [7.963, 2.159, 24.379], [8.008, 7.406, 22.42], [3.134, 0.548, 20.332], [1.528, 2.143, 20.715], [6.594, 2.158, 22.904], [6.867, 9.082, 20.793], [7.347, 2.094, 20.678], [8.455, 7.175, 16.254], [2.757, 0.408, 22.416], [5.479, 0.408, 22.612], [9.26, 0.406, 24.003], [0.228, 0.407, 22.608], [1.342, 5.659, 22.898], [2.751, 7.628, 20.168], [5.154, 2.156, 24.429], [6.595, 9.157, 22.902], [8.169, 8.922, 17.364], [5.481, 7.406, 22.611], [9.257, 3.907, 24.006], [7.963, 9.16, 24.377], [7.99, 3.989, 20.233], [2.754, 3.908, 22.418], [10.404, 5.658, 24.427], [6.863, 3.939, 18.632], [9.078, 5.68, 16.812], [6.581, 7.89, 14.426], [1.746, 0.744, 18.674], [4.079, 9.232, 20.617], [7.483, 1.968, 16.831], [1.91, 6.53, 14.738], [6.916, 7.605, 18.557], [0.86, 7.341, 19.187], [0.695, 3.282, 14.841], [2.498, 8.93, 18.413], [5.643, 4.088, 13.699], [9.354, 4.142, 13.211], [0.559, 2.235, 18.89], [5.627, 5.551, 16.458], [4.147, 2.176, 20.703], [1.447, 1.448, 12.466], [4.979, 4.235, 15.403], [10.172, 9.372, 17.164], [0.377, 9.529, 15.494], [4.897, 9.125, 16.985], [1.588, 3.725, 18.779]]}, "run_times": ["melt and quench of 2 cells with the learned potential PET-MAD, 64 runs (166 atoms): 2,913 to 5,235 s each on 4 vCPUs (AMD EPYC, Intel Xeon).", "r²SCAN relaxation, 128 runs (166 atoms): 122 to 1,188 s each on 16 vCPUs (AMD EPYC, Intel Xeon).", "HSE06 single point, 4 runs (166 atoms): 581 to 1,053 s each on 16 vCPUs (AMD EPYC)."]}